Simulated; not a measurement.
{"formula": "La8Sb3AsTe4", "space_group": "R-3m", "property": "optical response and colour of a metal", "method": {"name": "r²SCAN+rVV10", "program": "dft", "known_error": "In our tests on 21 metals, its reflectance near 633 nm missed the measured one by 4 percentage points in the median, but by 19 to 28 in copper, TiN and AuAl₂, and in an earlier test by 38 in VN."}, "notes": ["The spectrum is that of independent particles, without local fields or spin–orbit coupling. The free electrons' damping isn't calculated, but taken as 0.1 eV. The transitions between bands are smeared by 0.1 eV, and their lifetimes, which would smooth peaks and dips, are left out.", "A reflectance is a flat surface's at normal incidence, and the colour is that of its mirror reflection in daylight. They and ε are means over polarisations. The film is free-standing and has that mean ε, and the sunlight is AM1.5G. The sphere is far smaller than the wavelength, and a value for a range is a mean over photon energy.", "r²SCAN+rVV10 misplaces the f levels of La, so the transitions from or to them are unreliable.", "The lowest plasmon is taken as the first energy at which ε₁ rises through zero with an ε₂ under 2, or under 5 if that zero is sharp. The strongest peak of energy loss can lie far higher."], "structure": {"cell": {"a": 9.112, "c": 22.462}, "sites": [["La", "6c", 0, 0, 0.2473], ["La", "18h", 0.1619, 0.8381, 0.5782], ["Sb", "9d", 0.5, 0, 0.5], ["As", "3b", 0, 0, 0.5], ["Te", "3a", 0, 0, 0], ["Te", "9e", 0.5, 0, 0]], "relaxed_in": "r²SCAN+rVV10", "starting_structure": "a calculated one from the Alexandria database"}, "values": {"unscreened_plasma_energy_of_free_electrons_eV": 3.42, "least_unscreened_plasma_energy_over_polarisations_eV": 3.3, "polarisation_of_plasmon_and_onset": "none, as they are those of the mean ε", "lowest_plasmon_eV": 1.27, "interband_onset_eV": null, "width_of_clear_window_above_plasmon_eV": 0.25, "reflectance_percent": {"450 nm": 32, "550 nm": 30, "633 nm": 27, "650 nm": 27}, "permittivity_at_633_nm": {"ε1": 8.5, "ε2": 4.3}, "interband_ε2": {"0.5 eV": 6.4, "0.75 eV": 2.3, "1 eV": 0.99, "1.25 eV": 0.6, "1.5 eV": 0.94, "2 eV": 4.5, "3 eV": 8.1, "5 eV": 8.8}, "colour_CIELAB": {"L*": 61, "a*": -2, "b*": -3, "C*": 3}, "sunlight_absorbed_by_an_opaque_piece_percent": 62, "daylight_through_a_10_nm_film_percent": 52, "width_of_hyperbolic_range_eV": 0.0, "absorption_of_a_small_sphere_in_water_um2_per_um3": {"400 to 700 nm": 9.6, "700 to 1350 nm": 15}, "mean_interband_ε2_from_800_to_2500_nm": 1.7}, "ground_state": {"method": "r²SCAN+rVV10", "program": "dft", "energy_above_hull_meV_per_atom": 8, "magnetic_order": "none"}, "notes_on_the_results": {"notes": ["The free electrons' plasma energy is 3.42 eV (3.5 across c and 3.3 along c). With the transitions between bands, the lowest plasmon lies at 1.27 eV, where the mean ε₁ rises through zero and ε₂, with the free electrons' part, is 1.2. By axis, the lowest plasmons are: 1.27 eV across c and 1.26 eV along c.", "Up to 8 eV, the mean ε₂ of the transitions between bands has a local peak of 9.5 at 4.0 eV. It is already over 1 at 0.3 eV, the lowest energy that is looked at, so no onset is given. But it falls under 1 higher up. Counting only energies below 5 eV, it stays there longest from 1.00 eV, and that stretch ends at 1.52 eV. It stays under 1 from the plasmon up to 1.52 eV, which is a clear window of 0.25 eV.", "Between 0.5 and 5 eV, a small sphere of it in water absorbs with its most prominent peak at 1.12 eV, where its cross-section for each volume is 76 μm² per μm³ and ε is −3.3 + 1.5i. The sphere's plasmon needs ε₁ near −3.5 and a small ε₂.", "From 5.59 eV to 5.69 eV, ε₁ is negative for one polarisation and positive for another. But to count as hyperbolic it has to be larger in size than ε₂ in both, and no such range is 0.05 eV wide. Within that stretch it comes nearest at 5.64 eV, where ε is 0.37 + 9.4i across c and −0.30 + 8.5i along c."]}, "run_times": {"this_property": ["r²SCAN+rVV10 single point with independent-particle optics (16 atoms, 5×5×5 k-mesh, 346 bands, k·p interpolation between the k-points): 1.7 min on 16 vCPUs (AMD EPYC)."]}}